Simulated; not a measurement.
{"formula": "MoO3", "space_group": "Pna2_1", "property": "effective masses", "method": {"name": "r²SCAN without spin–orbit coupling or phonons, as the bare bands' conductivity masses, averaged over each edge's carriers at 300 K", "program": "The DFT code and BoltzTraP2 26.3.1", "known_error": "We have no test on bands as narrow as its holes', whose masses depend strongly on the functional, and whose real carriers often hop as small polarons, while in our tests the electrons' masses of 12 semiconductors were 8% off HSE06's."}, "notes": ["A carrier's mass is the harmonic mean over directions.", "The distance to the next band is the least at one k-point, among the states within 0.1 eV of the edge.", "Coordinates of k are in the reciprocal axes of the conventional cell.", "The remaining notes are on the crystal's structure and ground state.", "The gap in r²SCAN is typically 20 to 30% too narrow, by our tests."], "structure": {"cell": {"a": 5.587, "b": 5.423, "c": 7.163}, "sites": [["Mo", "4a", 0.0834, 0.006, 0], ["O", "4a", 0.0083, 0.9309, 0.2479], ["O", "4a", 0.1987, 0.2867, 0.4594], ["O", "4a", 0.2488, 0.271, 0.0362]], "relaxed_in": "r²SCAN", "starting_structure": "a calculated one from the Materials Project"}, "values": {"electron_mass_mₑ": 0.73, "electron_masses_by_direction_mₑ": {"along c": 0.39, "along a": 1.2, "along b": 1.3}, "electron_density_of_states_mass_mₑ": 1.3, "effective_density_of_conduction_states_at_300_K_per_cm3": 3.9e+19, "conduction_bottom_at": "near k = (0.5, 0.5, 0.12)", "distance_to_the_next_conduction_band_eV": 0.0, "hole_mass_mₑ": 3.3, "hole_masses_by_direction_mₑ": {"along a": 2.9, "along b": 2.9, "along c": 4.9}, "hole_density_of_states_mass_mₑ": 6.8, "effective_density_of_valence_states_at_300_K_per_cm3": 4.4e+20, "valence_top_at": "Γ", "distance_to_the_next_valence_band_eV": 0.0}, "ground_state": {"method": "r²SCAN", "program": "dft", "energy_above_hull_meV_per_atom": 0, "magnetic_order": "none"}, "notes_on_the_results": {"notes": ["The remaining notes are on the crystal's structure and ground state.", "The crystal's relaxation began in space group Pc with 16 atoms in the primitive cell, and ended within 0.03 Å of the higher symmetry of space group Pna2_1."]}, "run_times": {"this_property": ["r²SCAN single point with band energies, 2 runs (16 atoms, 48 k-points): 11 s (bands at 2 k-points) and 20 s (bands at 54 k-points) on 4 vCPUs (AMD EPYC).", "r²SCAN single point with band energies, 5 runs (16 atoms, 48 k-points): from 14 s (bands at 255 k-points) to 19 s (bands at 320 k-points) on 16 vCPUs (AMD EPYC), summing to 83 s.", "BoltzTraP2, band interpolation and Boltzmann transport (16 atoms, 8 bands, 806 irreducible k-points): 29 s on 4 vCPUs (AMD EPYC).", "Together these used 26 vCPU-minutes."]}}